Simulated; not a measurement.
{"material": "amorphous Nb₆₆Ti₂₁Ta₁₃ oxide", "nominal_atomic_percent": {"Nb": 19.44, "O": 70.54, "Ta": 3.83, "Ti": 6.19}, "how_its_cells_were_made": "The learned potential PET-MAD-S 1.6 cooled 6 melts of about 101 atoms (starting temperature 3300 to 3700 K) at 74 to 81 K/ps, with its pressure corrected to DFT's, to 45% of their starting temperature, and then to 300 K in a few ps. VASP, in r²SCAN+rVV10 without spin, then relaxed each glass's atoms and volume at 0 K. Springs kept the hot anions from pairing. So fast a quench leaves more disorder than a real glass has, and the composition may really crystallise or unmix.", "cell": "Number 3 of 6. One cell's values scatter about the glass's.", "atoms_in_the_cell": {"Nb": 19, "O": 69, "Ta": 3, "Ti": 7}, "structure": {"method": "A learned potential's quench, last relaxed in r²SCAN+rVV10 by our DFT code.", "cubic_cell_side_angstrom": 11.282, "positions_angstrom": {"Nb": [[2.21, 9.65, 2.59], [9.52, 6.89, 9.44], [7.23, 1.97, 0.14], [7.24, 4.26, 8.65], [4.26, 6.95, 5.03], [6.74, 9.64, 4.9], [10.06, 9.09, 3.47], [8.53, 0.87, 3.3], [10.23, 4.17, 11.0], [10.38, 9.28, 6.6], [3.74, 2.79, 0.6], [0.58, 6.29, 5.06], [6.34, 7.54, 7.82], [5.61, 0.45, 7.45], [9.16, 1.63, 6.95], [0.44, 0.96, 4.58], [1.02, 7.6, 11.03], [3.03, 11.0, 11.08], [6.16, 9.78, 10.66]], "O": [[2.08, 1.75, 0.64], [7.8, 6.37, 8.19], [10.35, 1.64, 3.15], [0.98, 9.39, 6.96], [3.54, 8.35, 2.24], [4.47, 6.54, 0.27], [0.14, 3.55, 1.43], [2.3, 6.82, 9.91], [3.92, 4.94, 5.25], [3.6, 4.84, 8.12], [7.35, 1.05, 7.36], [5.6, 10.97, 5.7], [10.93, 0.96, 0.23], [1.76, 9.17, 0.44], [5.86, 5.07, 9.63], [1.63, 1.95, 8.32], [8.89, 4.86, 9.71], [2.63, 9.83, 4.36], [5.68, 2.85, 0.67], [6.83, 9.02, 6.86], [10.8, 1.9, 5.91], [10.89, 10.53, 4.79], [10.78, 8.29, 10.21], [8.73, 3.32, 7.47], [6.17, 8.81, 1.05], [10.16, 1.29, 8.7], [1.54, 11.14, 9.91], [7.05, 2.64, 9.62], [6.2, 4.07, 7.09], [6.76, 6.21, 1.84], [1.85, 0.46, 5.77], [6.94, 8.63, 9.53], [5.71, 8.3, 4.13], [1.52, 2.36, 3.71], [7.13, 0.11, 11.26], [4.16, 1.17, 10.72], [4.73, 7.35, 8.82], [4.25, 9.65, 10.57], [3.33, 10.93, 1.65], [9.67, 5.3, 1.27], [8.41, 1.43, 5.05], [3.36, 4.2, 10.82], [8.97, 2.83, 0.02], [10.5, 5.64, 3.78], [0.33, 3.26, 10.14], [9.82, 7.99, 7.86], [9.44, 10.56, 2.54], [3.1, 2.8, 5.77], [4.57, 2.08, 7.57], [7.08, 10.8, 3.5], [9.58, 10.82, 7.07], [0.49, 8.73, 2.77], [4.55, 6.26, 3.29], [7.7, 1.96, 2.09], [8.67, 9.22, 5.01], [8.48, 7.26, 10.93], [3.93, 8.56, 6.26], [10.8, 7.94, 5.13], [2.36, 7.06, 5.03], [5.79, 10.9, 9.02], [11.0, 5.87, 10.15], [3.65, 3.32, 2.44], [1.02, 0.1, 2.66], [0.4, 5.44, 6.53], [5.61, 6.56, 6.36], [0.85, 6.49, 1.27], [9.03, 7.83, 2.54], [3.54, 11.04, 7.42], [1.61, 5.01, 3.63]], "Ta": [[3.99, 5.86, 9.75], [5.12, 7.33, 1.79], [0.37, 1.4, 9.72]], "Ti": [[2.66, 9.81, 6.26], [4.38, 3.98, 6.78], [2.79, 3.65, 4.02], [8.39, 6.64, 1.37], [0.46, 1.59, 1.68], [0.16, 5.16, 2.35], [2.76, 1.45, 7.07]]}}, "density": {"method": "The volume that VASP's r²SCAN+rVV10 gave after the learned potential's quench.", "known_error": "It was 4% from the measured density (root mean square) in 45 oxide glasses and dense films.", "g_per_cm3": 4.33}, "thermal_conductivity": {"method": "Calculated by the harmonic theory of Allen and Feldman, in r²SCAN+rVV10 without spin, by our plane-wave PAW DFT code. That relaxed the cell's atoms again at its volume, to 0.003 eV/Å, and found its force constants by perturbation theory, at 500 eV and Γ. They were interpolated to 4×4×4 wavevectors, with the long-ranged forces of the Born charges. A mode's diffusivity sums its couplings to the others by the heat flux, and we gave that sum's delta function a Gaussian's standard deviation of 1.1 meV, which is four spacings of the lower half of the modes. The modes have Bose–Einstein statistics, and the structure is frozen at every temperature. Anharmonicity, the long free paths of sound waves, any electrons' heat and a film's interfaces are left out.", "known_error": "It usually reads low, and it failed its check on films. For about 55 bulk oxide glasses at room temperature, it gave a median 0.8 of the measured value, and 0.65 to 1.1 for eight in ten. About a quarter of those were measured as diffusivities, which we multiplied by our own heat capacities. For 19 oxide and nitride films the median was 0.8 too, but that range was 0.5 to 1.6, and it predicted the changes between one laboratory's films no better than assuming none. In–Zn and In–Ga–Zn oxides read 0.45 to 0.75, and no oxide of Hf or Zr could be checked. Other temperatures are nearly unchecked, and the cold values can be much lower still, as Si₃N₄'s was at 100 K.", "at_300_k_w_per_m_k": 0.782, "along_x_y_and_z_at_300_k_w_per_m_k": [0.799, 0.762, 0.786], "by_temperature_w_per_m_k": {"100 K": 0.407, "150 K": 0.556, "200 K": 0.658, "250 K": 0.73, "300 K": 0.782, "400 K": 0.85, "500 K": 0.889, "600 K": 0.913}}, "dielectric_response": {"method": "Perturbation theory in r²SCAN+rVV10 by our DFT code, on a shifted 2×2×2 mesh, with the ions' part from the harmonic modes at Γ. One soft mode can dominate that part in a cell.", "known_error": "These weren't themselves checked against measurements. In 356 oxide cells both constants were a median 2% above those of a method in VASP, whose static constant erred by about 25% against measured oxides. That one was 1.6 to 1.8 times too high for five of nine films with much La or Zr, and only 0.4 to 0.6 of the four highest measured constants, those of Nb₂O₅, SrTa₂O₆, LaLuO₃ and a bismuth borate.", "electronic_dielectric_constant": 4.51, "static_dielectric_constant": 24.0, "mean_born_charges_e": {"Nb": 6.38, "O": -2.59, "Ta": 7.42, "Ti": 5.02}}, "run_times": ["r²SCAN+rVV10 relaxation, perturbation theory with a field and Allen–Feldman sums in our DFT code (98 atoms): 573 s on 16 vCPUs (AMD EPYC)."]}